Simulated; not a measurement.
{"formula": "LiNb2Cl6", "space_group": "C2/m", "property": "magnetic ground state among collinear orders", "method": {"name": "r²SCAN+rVV10", "program": "dft", "known_error": "On oxides and halides that come out as metals without a U in our tests, it told rightly whether a magnet has a net moment or is an antiferromagnet in 25 of 44, and gave moments to 32 of 38 that have no magnetic order. Its competing phases and elements may have used any of our builds. Put on one zero, their energies agreed within 0.13 meV per atom in nine of ten, but about one magnetic run in fifty ended in another state."}, "values": {"magnetic_order": "none", "kind_of_order_is_decided_in_this_method": true, "net_moment_μB_per_formula_unit": 0.0}, "structure": {"cell": {"a": 12.797, "b": 3.348, "c": 9.978, "beta": 118.49}, "sites": [["Li", "2a", 0, 0, 0], ["Nb", "4i", 0.3098, 0, 0.6291], ["Cl", "4i", 0.0194, 0, 0.2686], ["Cl", "4i", 0.3457, 0, 0.4057], ["Cl", "4i", 0.342, 0, 0.8975]], "relaxed_in": "r²SCAN+rVV10", "starting_structure": "a calculated one from the Alexandria database"}, "ground_state": {"method": "r²SCAN+rVV10", "program": "dft", "energy_above_hull_meV_per_atom": 25}, "notes_on_the_results": {"notes": ["No lower state came from starting with parallel or opposed spins."]}}